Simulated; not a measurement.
{"formula": "CsLi2I3", "space_group": "Cmcm", "property": "orbital make-up of the electronic states", "method": {"name": "r²SCAN+rVV10, with Löwdin's projections of the states", "program": "our DFT code", "known_error": "In our tests on 61 crystals, our DFT code and VASP agreed within 0.05 eV on a centre and 1 point on a share nine times in ten, but another choice of orbitals often changes a share by 10 to 60% of itself, and typically moves a centre by 0.1 eV, or by 0.3 for an early metal's d and 0.7 for a metal's p."}, "notes": ["Our DFT code projects the states on free atoms' orbitals, made orthogonal by Löwdin's method, and our own script averages over energy, so counts and shares are approximate.", "A shell's centre is the mean energy of the middle 80% of its filled states, over all its element's atoms, and its marks are the means around their 10% and 90% points. Its count includes its share of the bonds, so a formally empty shell has one too.", "Energies are from the valence-band top, and states are counted down to −17 eV. A shell may have gaps between its marks, so its centre is a mean and needn't be a level. Weight in a distant band can pull a mark far out, and the centre too.", "The shares of the highest filled and the lowest empty state are means over any states that are degenerate with them. Those within 0.3 eV can differ, since a flatter band nearby can outweigh that state.", "The empty d shell of Cs isn't projected on, so the other atoms' shares take in part of that weight.", "These states are calculated without spin–orbit coupling, which would split Cs 5p and I 5p.", "The remaining notes are on the crystal's structure and ground state.", "The gap of a halide in r²SCAN+rVV10 is typically 25 to 35% too narrow, by our tests.", "With spin–orbit coupling a gap in r²SCAN+rVV10 is usually too narrow, so it needn't be nearer the real one than the gap without."], "caution": "Some of these results are doubtful; see the notes after them.", "structure": {"cell": {"a": 10.74, "b": 13.062, "c": 6.429}, "sites": [["Cs", "4c", 0, 0.1761, 0.25], ["Li", "8e", 0.3419, 0, 0], ["I", "4c", 0, 0.6137, 0.25], ["I", "8g", 0.208, 0.8788, 0.25]], "relaxed_in": "r²SCAN+rVV10", "starting_structure": "a calculated one from the Alexandria database"}, "values": {"filled_shells": {"Cs 5p": {"electrons_per_atom": 6.0, "centre_eV": -7.26, "lower_mark_eV": -7.3, "upper_mark_eV": -7.2}, "I 5p": {"electrons_per_atom": 5.7, "centre_eV": -1.04, "lower_mark_eV": -2.1, "upper_mark_eV": -0.3}}, "shares_within_0.3_eV_of_the_valence_band_top_percent": {"I 5p": 99, "the rest": 1}, "shares_within_0.3_eV_of_the_conduction_band_bottom_percent": {"I 5p": 3, "the rest": 97}, "shares_of_the_highest_filled_state_percent": {"I 5p": 99, "the rest": 1}, "shares_of_the_lowest_empty_state_percent": {"I 5p": 1, "the rest": 99}}, "ground_state": {"method": "r²SCAN+rVV10", "program": "our DFT code", "energy_above_hull_meV_per_atom": 4, "magnetic_order": "none"}, "notes_on_the_results": {"notes": ["The highest energy at which Cs 5p holds most of the states is −7.19 eV, and the next band begins 4.75 eV above that.", "The rest of the states lies in shells that aren't named, such as most elements' outer s, or in no orbital, as between the atoms. At the conduction-band bottom it is so large that the named shells are a poor description. Most metals' empty p shells aren't projected on, so their neighbours' counts and shares take in part of that weight."]}, "run_times": {"this_property": ["Our DFT code, r²SCAN+rVV10 single point with density of states (12 atoms, 36 k-points, 441-point k-mesh for the density of states): 46 s on 16 vCPUs (Intel Xeon)."]}}